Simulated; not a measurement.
{"formula": "In5Ga2Bi5", "space_group": "C2/m", "property": "optical response and colour of a metal", "method": {"name": "r²SCAN+rVV10", "program": "dft", "known_error": "In our tests on 21 metals, its reflectance near 633 nm missed the measured one by 4 percentage points in the median, but by 19 to 28 in copper, TiN and AuAl₂, and in an earlier test by 38 in VN."}, "notes": ["The spectrum is that of independent particles, without local fields or spin–orbit coupling. The free electrons' damping isn't calculated, but taken as 0.1 eV. The transitions between bands are smeared by 0.1 eV, and their lifetimes, which would smooth peaks and dips, are left out.", "A reflectance is a flat surface's at normal incidence, and the colour is that of its mirror reflection in daylight. They and ε are means over polarisations. The film is free-standing and has that mean ε, and the sunlight is AM1.5G. The sphere is far smaller than the wavelength, and a value for a range is a mean over photon energy. The dip is the lowest clear local minimum from 390 to 750 nm, and its place is only rough.", "The lowest plasmon is taken as the first energy at which ε₁ rises through zero with an ε₂ under 2, or under 5 if that zero is sharp. The strongest peak of energy loss can lie far higher. Over 8 eV ε₁ often grazes zero, so the plasmon can be many eV wide, and another zero could have counted. Its energy hasn't been tested against measurement."], "caution": "The crystal's structure or ground state is in some doubt; see the notes after the results.", "values": {"unscreened_plasma_energy_of_free_electrons_eV": 5.25, "least_unscreened_plasma_energy_over_polarisations_eV": 3.46, "polarisation_of_plasmon_and_onset": "in the direction in which the crystal conducts best", "lowest_plasmon_eV": 12.32, "interband_onset_eV": null, "reflectance_percent": {"450 nm": 70, "550 nm": 74, "633 nm": 77, "650 nm": 77}, "permittivity_at_633_nm": {"ε1": -22, "ε2": 24}, "dip_in_reflectance": {"wavelength_nm": 440, "reflectance_percent": 69}, "interband_ε2": {"0.5 eV": 147, "0.75 eV": 95, "1 eV": 68, "1.25 eV": 53, "1.5 eV": 39, "2 eV": 23, "3 eV": 14, "5 eV": 3.7}, "plasmonic_quality_−ε1/ε2_at_633_nm": 0.93, "colour_CIELAB": {"L*": 89, "a*": 1, "b*": 3, "C*": 3}, "sunlight_absorbed_by_an_opaque_piece_percent": 23, "daylight_through_a_10_nm_film_percent": 17, "width_of_hyperbolic_range_eV": 0.0, "absorption_of_a_small_sphere_in_water_um2_per_um3": {"400 to 700 nm": 10, "700 to 1350 nm": 2.1}, "mean_interband_ε2_from_800_to_2500_nm": 75}, "structure": {"cell": {"a": 9.268, "b": 5.696, "c": 12.965, "beta": 91.61}, "sites": [["In", "2a", 0, 0, 0], ["In", "4i", 0.1684, 0, 0.7949], ["In", "4i", 0.1626, 0, 0.5502], ["Ga", "4i", 0.4584, 0, 0.7301], ["Bi", "2d", 0, 0.5, 0.5], ["Bi", "4i", 0.1412, 0, 0.2967], ["Bi", "4i", 0.3439, 0, 0.0947]], "relaxed_in": "r²SCAN+rVV10", "starting_structure": "a calculated one from the Alexandria database"}, "ground_state": {"method": "r²SCAN+rVV10", "program": "dft", "energy_above_hull_meV_per_atom": 122, "magnetic_order": "none"}, "notes_on_the_results": {"notes": ["The free electrons' plasma energy is 5.25 eV (6.8 along b, 4.9 at 32° from a and 3.5 at 33° from c). The plasmon is given for light polarised in the direction in which the crystal conducts best. With the transitions between bands, the lowest plasmon lies at 12.32 eV, where that polarisation's ε₁ rises through zero and ε₂, with the free electrons' part, is 0.43.", "For light polarised in the direction in which the crystal conducts best, the ε₂ of the transitions between bands is already over 1 at 0.3 eV, the lowest energy that is looked at, so no onset is given. A clear window, in which it stays under 1 just above the plasmon, is looked for only where the plasmon lies under 5 eV.", "At 633 nm, by axis, ε is −27 + 16i along b, −25 + 24i at 28° from c and −14 + 32i at 30° from a. Depending on the polarisation, the reflectance runs from 70 to 83%, a contrast of 13 points.", "The absorption of a small sphere of it in water has no strong, clear peak between 0.5 and 5 eV, but rises to 98 μm² per μm³ by 5 eV. The sphere's plasmon needs ε₁ near −3.5 and a small ε₂.", "From 0.43 eV to 0.63 eV, ε₁ is negative for one polarisation and positive for another, and that is the widest of several such stretches. But to count as hyperbolic it has to be larger in size than ε₂ in both, and no such range is 0.05 eV wide. Within that stretch it comes nearest at 0.53 eV, where ε is −174 + 185i along b and 2.4 + 115i at 29° from c.", "The remaining notes are on the crystal's structure and ground state.", "Started from a learned potential's guess instead, DFT relaxes the crystal into another form, with space group C2/m and 28.53 Å³ per atom, which is 21 meV per atom lower, and which the energy above the hull doesn't count."]}, "run_times": {"this_property": ["r²SCAN+rVV10 single point with independent-particle optics (12 atoms, 192 k-points, 180 bands, k·p interpolation between the k-points): 3.0 min on 16 vCPUs (Intel Xeon)."]}}